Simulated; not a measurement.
{"formula": "Mg3Ag4Sn2", "space_group": "C2/m", "property": "relaxed structure and formation energy", "method": {"name": "r²SCAN", "program": "dft", "known_error": "On alloys and other crystals with few anions or none in our tests, it missed measured formation enthalpies by 0.05 eV per atom and volumes by 1.5% on average. Its competing phases and elements may have used any of our builds. Put on one zero, their energies agreed within 0.13 meV per atom in nine of ten, but about one magnetic run in fifty ended in another state."}, "notes": ["A learned potential took the relaxation's first steps, and DFT finished it. No distortion of lower symmetry was looked for, except any that an order of spins or orbitals brings, so the crystal may be unstable against one.", "The values with spin–orbit coupling rest on a further run, with no atom moved. All the others leave it out.", "The hull is built from a list of measured and predicted phases of these elements, in the same method. Most of those were relaxed by a learned potential and then loosely by DFT, which in a few left the potential's cell as it was.", "In our tests the cohesive energies of 22 transition metals missed by 0.4 eV per atom on average, and a compound carries its elements' errors in proportion.", "The states at the Fermi level are averaged over about 0.1 eV.", "A label such as Mg1 counts that element's sites, in the structure's order.", "The formation energy is relative to hcp Mg, fcc Ag and grey Sn.", "Our list of phases has no other structure of this formula, so none was compared.", "r²SCAN puts grey tin, the reference for Sn, about 0.1 eV per atom too far below white tin, the metal (against the real difference in Mehl et al., arXiv:2010.07168). So a metal's formation energy can be about 0.1 eV too high for each Sn atom, as our fit to measured intermetallics also finds, with a wide scatter. That changes its energy above the hull only where elemental Sn is a competing phase."], "structure": {"cell": {"a": 9.324, "b": 4.564, "c": 8.926, "beta": 93.39}, "sites": [["Mg", "2a", 0, 0, 0], ["Mg", "4i", 0.3579, 0, 0.5657], ["Ag", "4i", 0.0783, 0, 0.6309], ["Ag", "4i", 0.2905, 0, 0.8889], ["Sn", "4i", 0.4035, 0, 0.1925]], "relaxed_in": "r²SCAN", "before_relaxation": {"source": "a calculated one from the Alexandria database", "space_group": "C2/m", "cell": {"a": 9.321, "b": 4.599, "c": 9.055, "beta": 92.94}, "sites": [["Mg", "2a", 0, 0, 0], ["Mg", "4i", 0.3575, 0, 0.5671], ["Ag", "4i", 0.0742, 0, 0.632], ["Ag", "4i", 0.2943, 0, 0.8862], ["Sn", "4i", 0.3977, 0, 0.1917]]}}, "values": {"formation_energy_eV_per_atom": -0.05, "energy_above_hull_meV_per_atom": 105, "cohesive_energy_eV_per_atom": 2.62, "band_gap_eV": 0.0, "states_at_fermi_level_per_eV_per_atom": 0.25, "unenhanced_sommerfeld_coefficient_mJ_per_K2_per_mol_of_atoms": 0.58, "density_g_per_cm3": 6.5, "volume_Å3_per_atom": 21.07, "magnetic_order": "none", "formation_energy_with_spin_orbit_eV_per_atom": -0.05, "band_gap_with_spin_orbit_eV": 0.0, "states_at_fermi_level_with_spin_orbit_per_eV_per_atom": 0.25, "dimensions_of_bonding": 3, "is_polar": false, "nearest_neighbours_Å": {"Ag–Ag": 2.68, "Mg–Ag": 2.7, "Ag–Sn": 2.77}, "neighbours": {"Mg1": "8 Ag (2 at 2.94, 4 at 3.13 and 2 at 3.42 Å) and 4 Sn at 3.03 Å", "Mg2": "6 Ag at 2.70 to 3.10 Å, 3 Mg (1 at 2.96 and 2 at 3.22 Å) and 2 Sn at 3.01 and 3.38 Å [2 more Sn at 4.05 Å]", "Ag1": "2 Ag at 2.68 and 2.95 Å, 6 Mg at 2.70 to 3.42 Å and 2 Sn at 2.77 Å", "Ag2": "4 Sn (1 at 2.85, 2 at 2.97 and 1 at 2.99 Å), 4 Mg (1 at 2.94, 1 at 2.99 and 2 at 3.13 Å) and 3 Ag (1 at 2.95 and 2 at 3.14 Å)", "Sn": "6 Ag at 2.77 to 2.99 Å and 4 Mg (1 at 3.01, 2 at 3.03 and 1 at 3.38 Å) [3 more Mg at 4.04 to 4.05 Å]"}, "shortest_distances_of_other_pairs_Å": {"Sn–Sn": 3.97}, "lowest_mixture_of_other_formulas": [{"formula": "MgAgSn", "space_group": "F-43m", "share_of_atoms": 0.667, "formation_energy_eV_per_atom": -0.153, "structure_is_by_analogy": true}, {"formula": "MgAg3", "space_group": "Cmcm", "share_of_atoms": 0.222, "formation_energy_eV_per_atom": -0.13, "structure_is_by_analogy": true}, {"formula": "MgAg", "space_group": "Pm-3m", "share_of_atoms": 0.111, "formation_energy_eV_per_atom": -0.211, "structure_is_from": "the Materials Project"}], "energy_above_that_mixture_meV_per_atom": 105}, "notes_on_the_results": {"notes": ["No lower state came from starting with parallel spins.", "Its electrons could fill whole bands, but these overlap the next by at least 1.92 eV."]}, "run_times": {"relaxation_and_ground_state": ["The learned potential PET-MAD, first guess at the structure, which DFT may not use (9 atoms): 18 s on 4 vCPUs (AMD EPYC).", "r²SCAN single point, 2 runs (9 atoms): 12 s (180 k-points, light settings) and 16 s (48 k-points, spin-polarised) on 4 vCPUs (Intel Xeon).", "r²SCAN single point, 3 runs (9 atoms): from 8 s (180 k-points, spin-polarised, light settings) to 13 s (540 k-points) on 16 vCPUs (Intel Xeon), summing to 31 s.", "r²SCAN relaxation (9 atoms, 243 k-points, 6 steps): 22 s on 16 vCPUs (Intel Xeon).", "r²SCAN single point with band energies (9 atoms, 288 k-points, bands at 347 k-points): 16 s on 16 vCPUs (Intel Xeon).", "r²SCAN single point with density of states (9 atoms, 144 k-points, 1,152-point k-mesh for the density of states): 16 s on 16 vCPUs (Intel Xeon).", "r²SCAN+SOC single point with density of states (9 atoms, 144 k-points, 1,152-point k-mesh for the density of states): 27 s on 16 vCPUs (AMD EPYC).", "Together these used 33 vCPU-minutes."]}}